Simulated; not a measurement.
{"formula": "Rb3SrZn2F9", "space_group": "P-3m1", "property": "spin–orbit splittings at the band edges", "method": {"name": "r²SCAN with spin–orbit coupling", "program": "dft", "known_error": "In our tests on 11 semiconductors with no atom heavier than tellurium, r²SCAN's split-off energies were typically 5% under the measured ones (in Carrier and Wei, arXiv:cond-mat/0403409), while its gaps are usually too narrow, and its spin splittings have had only one test against measurement (Sakano et al., arXiv:1205.3005)."}, "notes": ["The bands, and so the gap, were made self-consistent with spin–orbit coupling, with no atom moved.", "The crystal has an inversion, which with time reversal keeps every level twofold, so no band's spins are split.", "The remaining notes are on the crystal's structure and ground state.", "The gap of a halide in r²SCAN is typically 25 to 35% too narrow, by our tests."], "values": {"r²SCAN_gap_without_the_coupling_eV": 5.45, "r²SCAN_gap_with_the_coupling_eV": 5.44, "valence_top_at": "Γ", "conduction_bottom_at": "Γ", "valence_spin_splitting_meV": 0, "valence_spin_splitting_coefficient_α_eV_Å": 0, "conduction_spin_splitting_meV": 0, "conduction_spin_splitting_coefficient_α_eV_Å": 0}, "structure": {"cell": {"a": 6.035, "c": 7.551}, "sites": [["Rb", "1a", 0, 0, 0], ["Rb", "2d", "1/3", "2/3", 0.3135], ["Sr", "1b", 0, 0, 0.5], ["Zn", "2d", "1/3", "2/3", 0.8481], ["F", "3e", 0.5, 0, 0], ["F", "6i", 0.178, 0.822, 0.6909]], "relaxed_in": "r²SCAN", "starting_structure": "a calculated one from the Alexandria database"}, "ground_state": {"method": "r²SCAN", "program": "dft", "energy_above_hull_meV_per_atom": 32, "magnetic_order": "none"}, "notes_on_the_results": {"notes": ["Without the coupling, neither edge is a threefold level that lies clear of the other bands, so no split-off energy is given."]}, "run_times": {"this_property": ["r²SCAN+SOC single point with band energies (15 atoms, 36 k-points, with a search for the band edges over many further k-points): 12 s on 16 vCPUs (Intel Xeon)."]}}